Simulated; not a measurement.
{"series": "A molecule breaks one of a surface atom's bonds (the proton's relay: none; the surface: Si(110), with one H on each top Si atom; the site: 1; the bond: to *Si (a back bond); the atom's end groups: I; the atom's bonds to the solid: 3)", "what_changes": "the etchant", "about": "These values are gathered from the members' own records, and the series may have further members that aren't given here. A pair of members is compared in the methods that have both. The methods disagree on it if two put it in opposite orders, each by more than any stated margin, and it's otherwise too close to tell if one is within that margin. Signs are counted likewise. A percentage is null where the mean size is within the margin. Agreement between methods doesn't show that they're right.", "quantities": [{"quantity": "the reaction energy, in eV", "methods_and_checks": [{"for": ["HI"], "about": "Plane-wave PAW DFT on slabs in VASP 6.6.1, with no zero-point terms. A learned potential proposed the structures, r²SCAN+rVV10 converged them, and any other method is a single point on those. Where 17 saddles from the same search were set against experiments, mostly for small molecules on silicon and metals, r²SCAN+rVV10's energy from the gas was off by 0.38 eV on average (70% of their mean size), and too low in 16. Against seven measured activation energies of eliminations from silanes, halodisilanes and germanes in the gas, r²SCAN+rVV10 with zero-point terms was off by 0.18 eV on average (8%), and missed our mark on the changes between like reactions (0.28 eV off, or about 100% of their mean size). On those molecules ωB97M-V (7%) and CCSD(T) (5%) met our marks. The highest step of one atom's removal didn't predict the measured activation energies of eight whole etches of Si and SiO₂, and missed our mark. Three of those, all by halogens or their atoms, had a stage for which no path to a stable product was found, and the other five were off by 0.8 eV on average (about 80%). These checks, and any counts of repeated searches, are from calculations in our DFT code, another code. The quickest 26 of 28 steps that were searched afresh in both codes had the same sort of outcome, though in one a search found only a part of the path. Their r²SCAN+rVV10 barriers and other energies differed by a mean 0.018 eV (under 2%), and by at most 0.05 eV but for two reaction energies (0.13 and 0.28 eV), whose searches probably found different products. The other 2 weren't compared. RPBE has no dispersion term, so can put a state that dispersion binds, as it does a large adsorbed molecule, far too high. The methods' agreement is therefore also counted without it. A value “on a cluster” is a hybrid's on the slab, corrected to the named method on a cluster that is cut from it, and so isn't independent of that hybrid's."}, {"for": ["I₂"], "about": "Plane-wave PAW DFT on slabs in VASP 6.6.1, with no zero-point terms. A learned potential proposed the structures, r²SCAN+rVV10 converged them, and any other method is a single point on those. Where 17 saddles from the same search were set against experiments, mostly for small molecules on silicon and metals, r²SCAN+rVV10's energy from the gas was off by 0.38 eV on average (70% of their mean size), and too low in 16. Against seven measured activation energies of eliminations from silanes, halodisilanes and germanes in the gas, r²SCAN+rVV10 with zero-point terms was off by 0.18 eV on average (8%), and missed our mark on the changes between like reactions (0.28 eV off, or about 100% of their mean size). On those molecules ωB97M-V (7%) and CCSD(T) (5%) met our marks. The highest step of one atom's removal didn't predict the measured activation energies of eight whole etches of Si and SiO₂, and missed our mark. Three of those, all by halogens or their atoms, had a stage for which no path to a stable product was found, and the other five were off by 0.8 eV on average (about 80%). These checks, and any counts of repeated searches, are from calculations in our DFT code, another code. The quickest 26 of 28 steps that were searched afresh in both codes had the same sort of outcome, though in one a search found only a part of the path. Their r²SCAN+rVV10 barriers and other energies differed by a mean 0.018 eV (under 2%), and by at most 0.05 eV but for two reaction energies (0.13 and 0.28 eV), whose searches probably found different products. The other 2 weren't compared. RPBE has no dispersion term, so can put a state that dispersion binds, as it does a large adsorbed molecule, far too high. The methods' agreement is therefore also counted without it."}], "members": [{"member": "HI", "r²SCAN+rVV10": -0.3, "CCSD(T) on a cluster": -0.29, "HSE06-D3(BJ)": -0.34, "rev-vdW-DF2": -0.33, "RPBE": 0.13, "ωB97M-V on a cluster": -0.39}, {"member": "I₂", "note": "Its own record lists a doubt. A search for the etchant's first reaction there has a record of its own. It's to the lowest product found. In the lowest product one of the etchant's atoms bridges two others.", "r²SCAN+rVV10": 0.16, "HSE06-D3(BJ)": -0.09, "rev-vdW-DF2": 0.02, "RPBE": 0.95}], "agreement": {"margin": 0.03, "all methods but CCSD(T) on a cluster and RPBE and ωB97M-V on a cluster": {"on_each_member's_sign": {"agree": 1, "disagree": 1}, "on_each_pair's_order": {"agree": 1, "disagree": 0}}, "all methods": {"on_each_member's_sign": {"agree": 0, "disagree": 2}, "on_each_pair's_order": {"agree": 1, "disagree": 0}}, "HSE06-D3(BJ) against r²SCAN+rVV10": {"on_each_member's_sign": {"agree": 1, "disagree": 1}, "on_each_pair's_order": {"agree": 1, "disagree": 0}, "mean_difference": -0.145, "mean_absolute_difference_as_percent_of_the_mean_size": 63.0, "mean_absolute_difference_in_changes_between_members_as_percent_of_their_mean_size": 45.7}, "rev-vdW-DF2 against r²SCAN+rVV10": {"on_each_member's_sign": {"agree": 1, "disagree": 0, "too_close_to_tell": 1}, "on_each_pair's_order": {"agree": 1, "disagree": 0}, "mean_difference": -0.085, "mean_absolute_difference_as_percent_of_the_mean_size": 37.0, "mean_absolute_difference_in_changes_between_members_as_percent_of_their_mean_size": 23.9}, "RPBE against r²SCAN+rVV10": {"on_each_member's_sign": {"agree": 1, "disagree": 1}, "on_each_pair's_order": {"agree": 1, "disagree": 0}, "mean_difference": 0.61, "mean_absolute_difference_as_percent_of_the_mean_size": 265.2, "mean_absolute_difference_in_changes_between_members_as_percent_of_their_mean_size": 78.3}}}]}